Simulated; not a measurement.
{"formula": "ThCl4", "space_group": "I4_1/a", "property": "Seebeck coefficient against doping and temperature", "of": {"carriers": "holes"}, "method": {"name": "Boltzmann equation at a constant relaxation time, on HSE06's bands with spin–orbit coupling, as our own script fitted them to its levels and r²SCAN's", "program": "The DFT code and BoltzTraP2 26.3.1", "known_error": "In our only tests with gaps over 1 eV in r²SCAN, on three oxides and TiCoSb, whose gaps reach 2.2 eV, it fell short of all 14 measured coefficients, typically by a third."}, "notes": ["BoltzTraP2 interpolated the bands from 83 k-points that symmetry leaves distinct, and misses further points near the edges by about 2 meV.", "Each mass is that of one parabolic band with as many holes and the same conductivity or Seebeck coefficient.", "The values without an axis are for grains of all orientations side by side.", "While one sign of carrier conducts, the coefficient depends on how the relaxation time changes with energy, and not on its length. The second set of values has scattering in proportion to the density of states, which in doped crystals missed measurements by more, nearly always falling short, and sometimes had the wrong sign.", "The highest power factor is sought among the dopings of 10¹⁷ to 10²¹ per cm³ that give the coefficient the carriers' own sign, and leave the Fermi level within 0.5 eV of the gap.", "Doping only moves the Fermi level in the static crystal's bands, which is crude at 10²¹ per cm³. Phonon drag and polarons are left out, and whether the crystal can be so doped or so heated isn't calculated.", "The remaining notes are on the crystal's structure and ground state.", "The gap of a halide in r²SCAN+rVV10 is typically 25 to 35% too narrow, by our tests."], "values": {"net_doping_per_cm3": [1e+18, 1e+19, 1e+20, 1e+21], "seebeck_coefficient_microvolt_per_K": {"300 K": [491, 296, 124, 40], "600 K": [594, 397, 211, 88], "900 K": [676, 478, 287, 133]}, "seebeck_coefficient_with_scattering_by_density_of_states_microvolt_per_K": {"300 K": [431, 238, 76, -26], "600 K": [524, 327, 141, -7], "900 K": [594, 396, 202, 33]}, "seebeck_coefficient_by_axis_microvolt_per_K": {"a": {"300 K": [492, 297, 125, 39], "600 K": [596, 399, 213, 94], "900 K": [684, 487, 296, 149]}, "c": {"300 K": [491, 296, 124, 41], "600 K": [593, 396, 210, 84], "900 K": [672, 474, 282, 125]}}, "conductivity_over_relaxation_time_1e18_per_ohm_m_s": {"300 K": [0.032, 0.32, 2.9, 17], "600 K": [0.026, 0.25, 2.3, 14], "900 K": [0.017, 0.17, 1.6, 10]}, "conductivity_over_relaxation_time_by_axis_1e18_per_ohm_m_s": {"a": {"300 K": [0.016, 0.16, 1.5, 8.6], "600 K": [0.013, 0.13, 1.2, 7.1], "900 K": [0.0087, 0.087, 0.82, 5.6]}, "c": {"300 K": [0.064, 0.64, 5.8, 33], "600 K": [0.051, 0.5, 4.6, 27], "900 K": [0.033, 0.33, 3.1, 20]}}, "fermi_level_below_the_valence_band_top_eV": {"300 K": [-0.08, -0.02, 0.07, 0.25], "600 K": [-0.23, -0.11, 0.02, 0.21], "900 K": [-0.42, -0.24, -0.06, 0.15]}, "conductivity_mass_in_electron_masses": {"300 K": [0.87, 0.88, 0.96, 1.7], "600 K": [1.1, 1.1, 1.2, 2.1], "900 K": [1.7, 1.7, 1.8, 2.7]}, "seebeck_mass_in_electron_masses": {"300 K": [0.98, 0.99, 1.0, 1.3], "600 K": [1.1, 1.1, 1.1, 1.5], "900 K": [1.4, 1.4, 1.4, 1.7]}, "highest_power_factor_over_relaxation_time_1e10_W_per_m_K2_s": {"300 K": 4.6, "600 K": 12, "900 K": 19}, "doping_at_that_power_factor_per_cm3": {"300 K": 8e+19, "600 K": 3e+20, "900 K": 7e+20}, "seebeck_coefficient_at_that_power_factor_microvolt_per_K": {"300 K": 139, "600 K": 145, "900 K": 156}, "gap_of_these_bands_eV": 5.34}, "structure": {"origin_choice": 2, "cell": {"a": 6.379, "c": 12.963}, "sites": [["Th", "4a", 0, 0.25, 0.125], ["Cl", "16f", 0.1624, 0.0266, 0.2981]], "relaxed_in": "r²SCAN+rVV10", "starting_structure": "a calculated one from the Materials Project"}, "ground_state": {"method": "r²SCAN+rVV10", "program": "dft", "energy_above_hull_meV_per_atom": 0, "magnetic_order": "none"}, "notes_on_the_results": {"notes": ["The bands are r²SCAN's, corrected by a fit to HSE06's own levels at 72 k-points. Near the edges the fit misses a point that is left out of it by about 13 meV, on average.", "The bands have a gap of 5.34 eV, against a gap of 4.09 eV in r²SCAN with spin–orbit coupling. HSE06 places f bands only roughly, so these results would be unreliable if the narrow f bands of Th lay near a band edge, which this calculation doesn't tell.", "Within 0.3 eV of their top, the valence bands have maxima at Γ (one valley). Near the conduction band's bottom the fit misses one of HSE06's own levels by 45 meV."]}, "run_times": {"this_property": ["r²SCAN single point, 2 runs (10 atoms): 8 s (32 k-points) and 11 s (128 k-points) on 4 vCPUs (AMD EPYC).", "r²SCAN single point with band energies, 2 runs (10 atoms, 32 k-points): 10 s (bands at 13 k-points) and 11 s (bands at 50 k-points) on 4 vCPUs (AMD EPYC).", "r²SCAN+SOC single point with band energies, 4 runs (10 atoms, 32 k-points): from 7 s (bands at 27 k-points) to 24 s (bands at 24 k-points) on 16 vCPUs, summing to 52 s.", "r²SCAN+SOC single point with band energies (10 atoms, 32 k-points, bands at 5 k-points): 21 s on 4 vCPUs (Intel Xeon).", "Gaussian-process model of a hybrid's correction to the bands, 4 runs: 2 to 5 s each on 4 vCPUs (AMD EPYC), summing to 11 s.", "HSE06+SOC single point with band energies, 3 runs (10 atoms, 16 k-points, light settings): from 2.2 min to 3.8 min (both of those: bands at 20 k-points) on 16 vCPUs (Intel Xeon), summing to 8.4 min.", "BoltzTraP2, band interpolation and Boltzmann transport (10 atoms, 19 bands, 83 irreducible k-points): 9 s on 4 vCPUs (AMD EPYC).", "BoltzTraP2, band interpolation and search for valleys (10 atoms, 19 bands, 83 irreducible k-points): 4 s on 4 vCPUs (AMD EPYC).", "Together these used 2.6 vCPU-hours."]}}